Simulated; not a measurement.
{"formula": "Zr3Fe8Ga", "space_group": "P3m1", "property": "electric field gradients and quadrupole couplings", "method": {"name": "r²SCAN", "program": "dft", "known_error": "In our tests on 74 crystals, none a known magnet or with a U, 83 quadrupole couplings lay typically 10% from the measured ones, but small ones can be far off, and in four salts with nearly degenerate d orbitals Fe's Mössbauer splittings were mostly 1.6 to 3 times too large."}, "notes": ["The gradients are for atoms at rest. Vzz is the tensor's principal value of largest size. A coupling is the size of eQVzz/h, for the isotope's tabulated quadrupole moment Q (Stone, IAEA, INDC(NDS)-0833, 2021). A site's number counts its element's sites in the structure's order.", "The gradients are those of the magnetic state, whose order, uneven filling of the orbitals or slight distortion can give a site a gradient or an asymmetry that the structure's symmetry forbids. Where it makes a site's atoms differ, the largest is given. An NQR line leaves out the hyperfine field of that order, which would split it.", "The remaining notes are on the crystal's structure and ground state.", "r²SCAN puts the magnetic metals Cr, Fe and Co too low in energy beside many of their compounds, so one that has been made can seem unstable, most of all where that element is among its competing phases.", "r²SCAN can give a metal moments that are too large, or that the real one lacks, and can choose the wrong order."], "caution": "The crystal's structure or ground state is in some doubt; see the notes after the results.", "structure": {"cell": {"a": 4.965, "c": 8.082}, "sites": [["Zr", "1a", 0, 0, 0], ["Zr", "1a", 0, 0, 0.385], ["Zr", "1b", "1/3", "2/3", 0.5224], ["Fe", "1c", "2/3", "1/3", 0.4451], ["Fe", "1c", "2/3", "1/3", 0.945], ["Fe", "3d", 0.4984, 0.5016, 0.1949], ["Fe", "3d", 0.833, 0.167, 0.6975], ["Ga", "1b", "1/3", "2/3", 0.8925]], "relaxed_in": "r²SCAN", "starting_structure": "a calculated one, made by putting other elements into a structure from the Materials Project or the Crystallography Open Database and relaxing it with the learned potential PET-OMat"}, "values": {"sites": {"Zr1": {"Vzz_1e21_V_per_m2": -1.01, "asymmetry": 0.0, "isotope": "91Zr", "quadrupole_coupling_size_MHz": 4.29, "highest_NQR_line_MHz": 1.29}, "Zr2": {"Vzz_1e21_V_per_m2": -0.29, "asymmetry": 0.0, "isotope": "91Zr", "quadrupole_coupling_size_MHz": 1.24, "highest_NQR_line_MHz": 0.373}, "Zr3": {"Vzz_1e21_V_per_m2": 1.99, "asymmetry": 0.0, "isotope": "91Zr", "quadrupole_coupling_size_MHz": 8.47, "highest_NQR_line_MHz": 2.54}, "Fe1": {"Vzz_1e21_V_per_m2": -6.33, "asymmetry": 0.0}, "Fe2": {"Vzz_1e21_V_per_m2": -8.33, "asymmetry": 0.0}, "Fe3": {"Vzz_1e21_V_per_m2": -5.93, "asymmetry": 0.05}, "Fe4": {"Vzz_1e21_V_per_m2": -6.25, "asymmetry": 0.64}, "Ga": {"Vzz_1e21_V_per_m2": -0.67, "asymmetry": 0.0, "Vzz_axis": "along c (towards a neighbouring Zr)", "isotope": "69Ga", "quadrupole_coupling_size_MHz": 2.75, "highest_NQR_line_MHz": 1.38}}}, "ground_state": {"method": "r²SCAN", "program": "dft", "energy_above_hull_meV_per_atom": 75, "magnetic_order": "ferrimagnetic"}, "notes_on_the_results": {"notes": ["By Löwdin's projections, Ga's p orbital along the axis of Vzz holds 0.94 electrons, and the two across it 0.93 each on average. These counts move charge from anions to cations, so they compare only between sites with like neighbours, and to about 0.03 electron. In our tests an imbalance of under 0.2 electron followed the gradient poorly.", "At Zr1, Zr2, Zr3, Fe1, Fe2, Fe3 and Fe4, a coarser mesh of k-points may change the gradient by up to a quarter, or by 0.04 × 10²¹ V/m² where it is small.", "The remaining notes are on the crystal's structure and ground state.", "Another structure of this formula, one built by analogy with a form of Zr₃Fe₈Al, in space group R3m, lies 18 meV per atom below the crystal."]}, "run_times": {"this_property": ["r²SCAN single point with electric field gradients, 2 runs (12 atoms, spin-polarised): 51 s (1,352 k-points) and 79 s (600 k-points) on 16 vCPUs.", "r²SCAN single point (12 atoms, 600 k-points, spin-polarised): 91 s on 16 vCPUs (Intel Xeon).", "Together these used 59 vCPU-minutes."]}}